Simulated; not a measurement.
{"step": "PO* → O* + P*", "face": "Rh(111)", "about": "Part of a network of reactions for the thermal atomic layer deposition of Rh on itself. The slab was cut from the crystal at rev-vdW-DF2's lattice (a = 3.811 Å), and is 6.6 Å thick, with its lowest 50% of atoms held. In rev-vdW-DF2's tests of this slab with Cl, CO and an adatom, a finer k-mesh than the energies' moved an energy of adsorption by up to 0.01 eV (0.6%), a wider cell (where the site was the same) by 0.04 eV (2.1%), and more held layers by 0.06 eV (3.0%), where the percentages are of those energies' mean size. The clean slab has no moment in rev-vdW-DF2, but r²SCAN+rVV10 has a magnetic state that is 3 meV an atom lower, which isn't used.", "method": "Plane-wave PAW DFT in our DFT code. rev-vdW-DF2 made the structures and vibrations, from starts that learned potentials proposed, and r²SCAN+rVV10, optB88-vdW and RPBE are single points on those structures. optB88-vdW is close kin to rev-vdW-DF2, so their agreement shows little, and RPBE has no dispersion, so it binds large fragments too weakly. A star marks what is adsorbed. Each fragment is alone in its cell on a clean face, where a film that grows is crowded and rough. Energies are electronic, with no zero-point energy unless they say so. The slab is Rh64, with its lowest 32 atoms held, in a cell of 1.01 nm² by 22.5 Å, with a dipole correction. Its k-mesh is 2×2 shifted for structures and 3×3 shifted for energies, which are extrapolated from a Gaussian smearing of 0.2 eV. Each energy had a search for lower electronic states. rev-vdW-DF2's also tested for a magnet, and the other methods have spin only where it found one. Wavenumbers are with the slab held still, so by the reduced mass the stretch of a bond to one of its atoms is too low, by up to about half where that atom is much the lighter. Reactants and products are each at their lowest found, and apart, from runs that aren't among those timed here. Atoms count as bonded within 1.22 times the sum of their covalent radii plus 0.1 Å, and hollows of different stacking aren't told apart.", "search": "The learned potential PET-MAD began 18 scans and 40 guesses with the bonds half made, and refined the lowest, which it also tried at 24 other places. Another learned potential climbed from 32 copies of the lowest tops. DFT tried 3 of the lowest paths, and a lower one may exist. Moves between sites and conformers are taken to be faster than the step. One calculator jumped between all these structures, which is the likely cause of any warning on its trajectory's energy.", "known_errors": ["Against 15 barriers of small molecules on Ru, Rh, Ir and NiAl, derived from measurements (three are those of functionals that match molecular beams, one of them RPBE), the mean absolute error was 0.41 eV (46% of the mean size) in rev-vdW-DF2, 0.50 (55%) in r²SCAN+rVV10, 0.35 (39%) in optB88-vdW and 0.16 (18%) in RPBE. On average rev-vdW-DF2 put the 7 from the gas 0.56 eV (77%) too low, the 5 splittings on the surface 0.29 eV (31%) too low and the 3 recombinations 0.28 eV (22%) too high. In rev-vdW-DF2, 29 differences between them of over 0.2 eV (0.87 on average) were 58% off, and 86% had the right sign. So rev-vdW-DF2 missed our pass mark (0.2 eV and 25%, with differences under 50% off and 85% right in sign). RPBE met it. Trends between faces are barely tested. No measured case had a halogen, a precursor or a large ligand, or was on Mo or a silicide.", "No measured case had B, Si, P, a bare cluster or a C–C scission, and the error in an energy of formation grows with each atom.", "A random 162 steps were searched again on PET-MAD alone, about three times as hard and from another seed. In rev-vdW-DF2 its top was over 0.1 eV lower (about 14% of a typical barrier) in 24, and that much higher in 11. Only 10 of the lower ones were converged saddles that lead to the products, and those were at most 0.5 eV lower.", "As a test of the program alone, VASP made r²SCAN+rVV10 single points on the same structures for 1099 steps of smaller fragments without spin. Its barriers differed from our DFT code's by a mean 0.004 eV (0.6% of their mean size), and by at most 0.03."], "outcome": "The top is a saddle that was converged on DFT's forces, with a negative curvature along its mode. DFT relaxations from its two sides gave the structures before and after it. Those could stop at 0.05 eV/Å, so either may be a shelf and no true minimum.", "top_above_the_reactants_eV": {"rev-vdW-DF2": 1.33, "r²SCAN+rVV10": 1.47, "optB88-vdW": 1.34, "RPBE": 1.62, "range": "0.29 eV, 20% of their mean size (0.14 eV without RPBE)"}, "reaction_energy_eV": {"rev-vdW-DF2": 0.19, "r²SCAN+rVV10": 0.17, "optB88-vdW": 0.2, "RPBE": 0.5, "range": "0.33 eV, 125% of their mean size (0.03 eV without RPBE)", "signs": "agree"}, "rates": {"about": "By transition-state theory, at kT/h over the highest in free energy of the top and the two sides, with no tunnelling, diffusion or count of equivalent paths. Where two fragments meet, a constant is per site, and is to be multiplied by both coverages. The adsorbate's atoms vibrate harmonically on a rigid slab, with imaginary modes and those under 50 cm⁻¹ raised to that, which understates the entropy of what is loosely bound.", "°C": [200, 300, 400], "forward": {"rev-vdW-DF2_zero_point_change_to_the_top_eV": -0.04, "rev-vdW-DF2_prefactor_over_the_top_at_300_°C_per_s": "2.6e+12", "log10_rate_constant_per_s": {"rev-vdW-DF2": [-1.3, 1.1, 2.8], "r²SCAN+rVV10": [-2.9, -0.2, 1.7], "optB88-vdW": [-1.5, 1.0, 2.7], "RPBE": [-4.5, -1.5, 0.6], "range": [3.2, 2.6, 2.2], "range_without_RPBE": [1.6, 1.3, 1.1]}}, "backward": {"rev-vdW-DF2_zero_point_change_to_the_top_eV": -0.03, "rev-vdW-DF2_prefactor_over_the_top_at_300_°C_per_s": "1.0e+13", "log10_rate_constant_per_s": {"rev-vdW-DF2": [1.1, 3.2, 4.7], "r²SCAN+rVV10": [-0.6, 1.8, 3.5], "optB88-vdW": [1.1, 3.2, 4.7], "RPBE": [1.3, 3.4, 4.8], "range": [1.9, 1.6, 1.3], "range_without_RPBE": [1.7, 1.4, 1.2]}}}, "in_rev-vdW-DF2": {"apart": {"PO*": "P to 3 Rh", "O*": "O to 3 Rh", "P*": "P to 3 Rh"}, "along_the_path": {"before": {"eV_against_the_top_on_the_structures_mesh": -0.72, "parting_O1–P2_Å": 1.57, "bonded": "O to 1 Rh; P to 3 Rh"}, "top": {"eV_against_the_top_on_the_structures_mesh": 0.0, "parting_O1–P2_Å": 2.12, "bonded": "O to 2 Rh; P to 3 Rh"}, "after": {"eV_against_the_top_on_the_structures_mesh": -0.82, "parting_O1–P2_Å": 3.09, "bonded": "O to 3 Rh; P to 3 Rh"}}, "at_the_top": {"bonds_to_the_slab_Å": {"O1–Rh(s)": [1.99, 2.06], "P2–Rh(s)": [2.22, 2.31, 2.35]}, "own_bonds_Å": {"O1–P2": 2.12}, "bader_charge_e": -0.38, "bader_charges_e": {"O1": -0.78, "P2": 0.39}, "work_function_eV": {"clean": 5.43, "with_it": 5.52}, "d_band_centre_of_the_bonded_atoms_when_clean_eV": -1.77, "largest_move_of_a_slab_atom_Å": 0.13, "wavenumbers_cm-1": "288i 163 236 304 351 465", "structure_Å": "O1 0.00 0.00 1.58; P2 2.11 -0.14 1.67; Rh(s) -0.48 1.26 0.12; Rh(s) 0.79 -1.15 0.07; Rh(s) 2.24 1.35 0.03; Rh(s) 3.59 -1.09 0.11"}}, "run_times": ["a search for a fragment's poses with the learned potential PET-MAD (66 atoms): 148 s on 16 vCPUs (AMD EPYC).", "a search for a step's saddles with the learned potential PET-MAD (66 atoms): 757 s on 16 vCPUs (AMD EPYC).", "rev-vdW-DF2 search for a saddle and its ends in our DFT code, with the learned potential PET-MAD choosing the steps, 2 runs (66 atoms): 368 to 500 s each on 16 vCPUs (AMD EPYC).", "rev-vdW-DF2 relaxation of a slab in our DFT code (64 atoms): 27 s on 16 vCPUs (AMD EPYC).", "rev-vdW-DF2 single point on a slab in our DFT code, with a search for lower electronic states, 3 runs (64 to 66 atoms): 21 to 324 s each on 16 vCPUs (AMD EPYC).", "r²SCAN+rVV10 single point on a slab in our DFT code, with a search for lower electronic states, 2 runs (64 to 66 atoms): 103 to 173 s each on 16 vCPUs (AMD EPYC).", "optB88-vdW single point on a slab in our DFT code, with a search for lower electronic states, 2 runs (64 to 66 atoms): 43 to 61 s each on 16 vCPUs (AMD EPYC).", "RPBE single point on a slab in our DFT code, with a search for lower electronic states, 2 runs (64 to 66 atoms): 26 to 39 s each on 16 vCPUs (AMD EPYC).", "searches for saddles and their ends with a learned potential, and not DFT (66 atoms): 8 s on one shared H100.", "rev-vdW-DF2 force constants of an adsorbate by finite differences in our DFT code (66 atoms): 201 s on 16 vCPUs (AMD EPYC)."]}